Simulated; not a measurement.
{"formula": "V2Rh9Zn", "space_group": "P4/mmm", "property": "plasma frequency and Fermi velocity", "method": {"name": "r²SCAN", "program": "The DFT code and BoltzTraP2 26.3.1", "known_error": "In our tests on 28 metals, its plasma frequencies missed the measured ones by 13% in the median and were mostly too high, most of all in the magnets Fe and FeSn, at 1.7 and 2.6 times the measured."}, "notes": ["BoltzTraP2 interpolated the bands from 2052 irreducible k-points. The sums over the Fermi surface are at 300 K, without spin–orbit coupling. The plasma frequency is Drude's, unscreened. All electrons are taken to have one mean free path λ, which isn't calculated. Correlations that make electrons heavier are left out."], "values": {"plasma_frequency_eV": 4.88, "rms_fermi_velocity_1e5_m_per_s": 4.11, "resistivity_times_mean_free_path_1e-16_ohm_m2": 9.38, "lowest_plasma_frequency_eV": 4.11, "highest_plasma_frequency_eV": 5.22, "resistivity_times_mean_free_path_along_best_axis_1e-16_ohm_m2": 8.06, "resistivity_times_mean_free_path_along_worst_axis_1e-16_ohm_m2": 13.9}, "structure": {"cell": {"a": 3.78, "c": 11.358}, "sites": [["V", "2g", 0, 0, 0.328], ["Rh", "1c", 0.5, 0.5, 0], ["Rh", "2e", 0, 0.5, 0.5], ["Rh", "2h", 0.5, 0.5, 0.3364], ["Rh", "4i", 0, 0.5, 0.173], ["Zn", "1a", 0, 0, 0]], "relaxed_in": "r²SCAN", "starting_structure": "a calculated one from the Alexandria database"}, "ground_state": {"method": "r²SCAN", "program": "dft", "energy_above_hull_meV_per_atom": 15, "magnetic_order": "none"}, "notes_on_the_results": {"notes": ["The plasma frequency is 5.22 eV in the ab plane and 4.11 along c, with a root mean square of 4.88. On their own k-mesh, these sums have 0.73 states per eV and atom at the Fermi level.", "The resistivity times λ is 8.06 × 10⁻¹⁶ Ω m² in the ab plane and 13.9 along c, with a harmonic mean of 9.38."]}, "run_times": {"this_property": ["r²SCAN single point with band energies (12 atoms, 288 k-points, bands at 56 k-points): 19 s on 4 vCPUs (AMD EPYC).", "r²SCAN single point with band energies, 10 runs (12 atoms, 288 k-points): from 13 s (bands at 126 k-points) to 23 s (bands at 767 k-points) on 16 vCPUs (AMD EPYC), summing to 3.0 min.", "BoltzTraP2, band interpolation and Boltzmann transport, 5 runs (12 atoms, 15 bands): from 4 s (56 irreducible k-points) to 32 s (2,052 irreducible k-points) on 4 vCPUs (Intel Xeon), summing to 55 s.", "Together these used 52 vCPU-minutes."]}}